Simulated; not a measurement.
{"formula": "Sr2NI", "space_group": "R-3m", "property": "Seebeck coefficient against doping and temperature", "of": {"carriers": "electrons"}, "method": {"name": "Boltzmann equation at a constant relaxation time, on HSE06's bands with spin–orbit coupling, as our own script fitted them to its levels and r²SCAN's", "program": "The DFT code and BoltzTraP2 26.3.1", "known_error": "In our only tests with gaps over 1 eV in r²SCAN, on three oxides and TiCoSb, whose gaps reach 2.2 eV, it fell short of all 14 measured coefficients, typically by a third."}, "notes": ["BoltzTraP2 interpolated the bands from 175 k-points that symmetry leaves distinct, and misses further points near the edges by about 1 meV.", "Each mass is that of one parabolic band with as many electrons and the same conductivity or Seebeck coefficient.", "The values without an axis are for grains of all orientations side by side.", "While one sign of carrier conducts, the coefficient depends on how the relaxation time changes with energy, and not on its length. The second set of values has scattering in proportion to the density of states, which in doped crystals missed measurements by more, nearly always falling short, and sometimes had the wrong sign.", "The highest power factor is sought among the dopings of 10¹⁷ to 10²¹ per cm³ that give the coefficient the carriers' own sign, and leave the Fermi level within 0.5 eV of the gap.", "Doping only moves the Fermi level in the static crystal's bands, which is crude at 10²¹ per cm³. Phonon drag and polarons are left out, and whether the crystal can be so doped or so heated isn't calculated.", "The remaining notes are on the crystal's structure and ground state.", "The gap in r²SCAN+rVV10 is typically 20 to 30% too narrow, by our tests."], "values": {"net_doping_per_cm3": [1e+18, 1e+19, 1e+20, 1e+21], "seebeck_coefficient_microvolt_per_K": {"300 K": [-521, -325, -145, -39], "600 K": [-613, -416, -224, -76], "900 K": [-667, -469, -275, -107]}, "seebeck_coefficient_with_scattering_by_density_of_states_microvolt_per_K": {"300 K": [-460, -268, -106, -20], "600 K": [-559, -362, -176, -41], "900 K": [-612, -414, -222, -62]}, "seebeck_coefficient_by_axis_microvolt_per_K": {"a": {"300 K": [-522, -325, -146, -39], "600 K": [-613, -416, -224, -76], "900 K": [-667, -469, -275, -108]}, "c": {"300 K": [-519, -324, -145, -39], "600 K": [-613, -415, -224, -76], "900 K": [-667, -469, -274, -106]}}, "conductivity_over_relaxation_time_1e18_per_ohm_m_s": {"300 K": [0.064, 0.63, 6.2, 54], "600 K": [0.06, 0.6, 5.9, 53], "900 K": [0.057, 0.57, 5.6, 51]}, "conductivity_over_relaxation_time_by_axis_1e18_per_ohm_m_s": {"a": {"300 K": [0.064, 0.64, 6.2, 54], "600 K": [0.061, 0.61, 6.0, 53], "900 K": [0.058, 0.57, 5.7, 51]}, "c": {"300 K": [0.063, 0.63, 6.1, 53], "600 K": [0.059, 0.59, 5.8, 52], "900 K": [0.056, 0.56, 5.6, 50]}}, "fermi_level_above_the_conduction_band_bottom_eV": {"300 K": [-0.09, -0.02, 0.06, 0.27], "600 K": [-0.23, -0.11, 0.02, 0.26], "900 K": [-0.4, -0.22, -0.03, 0.24]}, "conductivity_mass_in_electron_masses": {"300 K": [0.44, 0.44, 0.46, 0.52], "600 K": [0.47, 0.47, 0.48, 0.54], "900 K": [0.49, 0.49, 0.5, 0.56]}, "seebeck_mass_in_electron_masses": {"300 K": [1.2, 1.2, 1.3, 1.3], "600 K": [1.3, 1.3, 1.3, 1.3], "900 K": [1.3, 1.3, 1.3, 1.3]}, "highest_power_factor_over_relaxation_time_1e10_W_per_m_K2_s": {"300 K": 13, "600 K": 36, "900 K": 62}, "doping_at_that_power_factor_per_cm3": {"300 K": 1e+20, "600 K": 3e+20, "900 K": 6e+20}, "seebeck_coefficient_at_that_power_factor_microvolt_per_K": {"300 K": -135, "600 K": -138, "900 K": -143}, "gap_of_these_bands_eV": 2.83}, "structure": {"cell": {"a": 3.994, "c": 23.087}, "sites": [["Sr", "6c", 0, 0, 0.2765], ["N", "3a", 0, 0, 0], ["I", "3b", 0, 0, 0.5]], "relaxed_in": "r²SCAN+rVV10", "starting_structure": "a measured one from the Crystallography Open Database"}, "ground_state": {"method": "r²SCAN+rVV10", "program": "dft", "energy_above_hull_meV_per_atom": 0, "magnetic_order": "none"}, "notes_on_the_results": {"notes": ["The bands are r²SCAN's, corrected by a fit to HSE06's own levels at 58 k-points. Near the edges the fit misses a point that is left out of it by about 2 meV, on average.", "The bands have a gap of 2.83 eV, against a gap of 2.22 eV in r²SCAN with spin–orbit coupling.", "Within 0.3 eV of their bottom, the conduction bands have minima at Γ (one valley) and at the zone-boundary point k = (0, 0.5, 1) (3 valleys, 0.01 eV higher). Here k is in the reciprocal axes of the conventional cell. Valleys with a barrier of under 15 meV between them count as one."]}, "run_times": {"this_property": ["r²SCAN single point, 2 runs (4 atoms): 4 s (100 k-points) and 4 s (432 k-points) on 4 vCPUs (AMD EPYC).", "r²SCAN single point with band energies, 3 runs (4 atoms, 100 k-points): from 4 s (bands at 39 k-points) to 6 s (bands at 80 k-points) on 4 vCPUs (AMD EPYC), summing to 15 s.", "r²SCAN+SOC single point with band energies, 5 runs (4 atoms, 100 k-points): from 7 s (bands at 10 k-points) to 17 s (bands at 49 k-points) on 4 vCPUs (Intel Xeon), summing to 55 s.", "r²SCAN+SOC single point with band energies (4 atoms, 100 k-points, bands at 91 k-points): 8 s on 16 vCPUs (AMD EPYC).", "Gaussian-process model of a hybrid's correction to the bands, 3 runs: 1 s each on 4 vCPUs (AMD EPYC), summing to 3 s.", "HSE06+SOC single point with band energies, 2 runs (4 atoms, 50 k-points, light settings): 40 s (bands at 28 k-points) and 43 s (bands at 20 k-points) on 16 vCPUs (AMD EPYC).", "BoltzTraP2, band interpolation and Boltzmann transport (4 atoms, 4 bands, 175 irreducible k-points): 6 s on 4 vCPUs (AMD EPYC).", "BoltzTraP2, band interpolation and search for valleys (4 atoms, 4 bands, 175 irreducible k-points): 4 s on 4 vCPUs (AMD EPYC).", "Together these used 30 vCPU-minutes."]}}